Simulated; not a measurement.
{"formula": "Sr2MgIrO6", "space_group": "I4/m", "property": "electric field gradients and quadrupole couplings", "method": {"name": "r²SCAN", "program": "dft", "known_error": "These runs use the DFT code's usual PAW data, as the ground state did."}, "notes": ["The gradients are for atoms at rest. Vzz is the tensor's principal value of largest size. A coupling is the size of eQVzz/h, for the isotope's tabulated quadrupole moment Q (Stone, IAEA, INDC(NDS)-0833, 2021). A site's number counts its element's sites in the structure's order.", "Spin–orbit coupling is left out, which can move the gradients at and beside Ir. In our tests it moved some heavy elements' by next to nothing, and Bi's in Bi₂Se₃ by over half.", "The gradients are those of the magnetic state, whose order, uneven filling of the orbitals or slight distortion can give a site a gradient or an asymmetry that the structure's symmetry forbids. Where it makes a site's atoms differ, the largest is given. An NQR line leaves out the hyperfine field of that order, which would split it.", "The gradient at Ir depends on how its open d shell is filled, which spin–orbit coupling, left out here, can change. In our tests on four salts of Fe with nearly degenerate d orbitals, the splittings were mostly 1.6 to 3 times too large.", "The remaining notes are on the crystal's structure and ground state.", "The magnetic orders were compared without spin–orbit coupling, which is strong on Ir, and can change which is lowest.", "r²SCAN can choose the wrong magnetic order, or give one to a crystal that really has none."], "caution": "The crystal's structure or ground state is in some doubt; see the notes after the results.", "values": {"sites": {"Sr": {"Vzz_1e21_V_per_m2": -2.8, "asymmetry": 0.0, "isotope": "87Sr", "quadrupole_coupling_size_MHz": 20.6, "highest_NQR_line_MHz": 3.44}, "Mg": {"Vzz_1e21_V_per_m2": 0.13, "asymmetry": 0.0, "isotope": "25Mg", "quadrupole_coupling_size_MHz": 0.623, "highest_NQR_line_MHz": 0.187}, "Ir": {"Vzz_1e21_V_per_m2": 1.31, "asymmetry": 0.0, "Vzz_axis": "along c (towards a neighbouring O)", "isotope": "191Ir", "quadrupole_coupling_size_MHz": 25.8, "highest_NQR_line_MHz": 12.9}, "O1": {"Vzz_1e21_V_per_m2": 7.34, "asymmetry": 0.0, "isotope": "17O", "quadrupole_coupling_size_MHz": 4.54, "highest_NQR_line_MHz": 1.36}, "O2": {"Vzz_1e21_V_per_m2": 7.5, "asymmetry": 0.07, "isotope": "17O", "quadrupole_coupling_size_MHz": 4.64, "highest_NQR_line_MHz": 1.39}}}, "structure": {"cell": {"a": 5.554, "c": 7.935}, "sites": [["Sr", "4d", 0, 0.5, 0.25], ["Mg", "2a", 0, 0, 0], ["Ir", "2b", 0, 0, 0.5], ["O", "4e", 0, 0, 0.2575], ["O", "8h", 0.2241, 0.2913, 0]], "relaxed_in": "r²SCAN", "starting_structure": "a calculated one from the Open Quantum Materials Database"}, "ground_state": {"method": "r²SCAN", "program": "dft", "energy_above_hull_meV_per_atom": 0, "magnetic_order": "antiferromagnetic", "kind_of_order_is_decided_in_this_method": null}, "notes_on_the_results": {"notes": ["By Löwdin's projections in the DFT code, Ir's d orbitals hold 6.54 electrons, and dxy + dx²−y² − (dxz + dyz)/2 − dz² is 0.00, with z along the axis of Vzz. These counts move charge from anions to cations, so they compare only between sites with like neighbours, and to about 0.03 electron. A positive imbalance makes Vzz more positive, but uneven p orbitals, which aren't counted, often outweigh it.", "The gradient at Ir is less sure than the known error says.", "The remaining notes are on the crystal's structure and ground state.", "The crystal's relaxation began in space group R-3 with 10 atoms in the primitive cell, and didn't keep that symmetry, though it ended within 0.03 Å of some that it had lacked.", "The magnetic order is undecided, since the states that were compared may fill their orbitals differently.", "Without a U, the gap in r²SCAN of a compound with moments on an open d shell can be several times too narrow.", "We don't give a verdict on whether the magnetic order is decided, which is in doubt."]}, "run_times": {"this_property": ["r²SCAN single point with electric field gradients (20 atoms, 150 k-points, spin-polarised): 16 s on 16 vCPUs (Intel Xeon).", "r²SCAN single point (20 atoms, 150 k-points, spin-polarised): 58 s on 16 vCPUs (AMD EPYC).", "Together these used 20 vCPU-minutes."]}}